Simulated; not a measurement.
{"property": "core-level binding energies and their shifts (XPS)", "surface": "hydroxylated monoclinic ZrO₂(001), with 7.5 bridging OH per nm²", "species": "What this step leaves on the surface.", "step": "First ligand exchange, on hydroxylated monoclinic ZrO₂(001), with 7.5 bridging OH per nm²: HfCl₄ binds at O–H and loses Cl as HCl", "equation": "O–H* + HfCl₄ → O–HfCl₃* + HCl", "notation": "A star marks what is bound to the surface.", "molecules": ["HfCl₄, hafnium tetrachloride", "HCl, hydrogen chloride"], "structure_from": "r²SCAN+rVV10 in our DFT code relaxed it, after a search with a learned potential. In that functional the step's energy is -2.08 eV, where a negative one is downhill. That doesn't show that the step occurs, and the product may have lower forms.", "series": ["Core levels after a step on several surfaces: HfCl₄ binds at X–H and loses Cl as HCl, changing the surface", "Core levels after a step on hydroxylated monoclinic ZrO₂(001), with 7.5 bridging OH per nm²: MCl₄ binds at O–H and loses Cl as HCl, changing the central atom M", "Core levels after a step on hydroxylated monoclinic ZrO₂(001), with 7.5 bridging OH per nm²: HfL₄ binds at O–H and loses L as HL, changing the ligand L"], "slab": "The slab was cut from the bulk crystal, with 4 trilayers, of which the lowest is held. Water was split on it, at places that were sought with the learned potential PET-MAD and ranked in r²SCAN+rVV10. Its back has the same ending, which is held too. Here its cell has 72 O, 32 Zr, 15 H, Hf and 3 Cl in all, on 1.07 nm², which makes 0.93 of the added species per nm².", "definition": "A binding energy is the energy that takes one electron out of that atom's core shell, with the other electrons relaxed and the nuclei held, as in the main line of an X-ray photoelectron spectrum (XPS). It counts from the clean face's vacuum level, with the substrate's own lines held where they are on the clean face, as spectra are aligned in practice. A measured spectrum counts from the sample's Fermi level, and so lies several eV lower, so it's the distances between the lines here, the substrate's included, that compare with one. A shift is this line less the other, so that a positive one is a higher binding energy. Its initial-state part is the change in the depth of the shell's Kohn–Sham level without a hole, and its final-state part is the rest, which is negative where the hole is better screened. Satellites, multiplets and vibrations are left out.", "method": "Plane-wave PAW DFT in VASP 6.6.1, in r²SCAN, HSE06 and PBEsol, all on that one structure, with a cutoff of 450 eV, real-space projectors, Gaussian smearing of 0.05 eV, the Γ point, and the Coulomb kernel cut off across the vacuum. The PAW files are O, Zr_sv, H, Hf_sv_GW and Cl_GW. Each energy is the difference of two self-consistent total energies, with and without the hole (ΔSCF). The hole is spherical and has no spin, and the rest of the core is frozen. The runs have no spin. The electron leaves the slab. Our own classical correction turns the thin slab, with a hole in every cell, into a thick solid with one hole. It treats the hole as a charge in a layered dielectric (after Komsa and Pasquarello, Phys. Rev. Lett. 110, 095505, 2013), whose permittivity is the slab's own answer to a field in r²SCAN. With a hole the bands' fillings are held, with few or no empty bands, so VASP's warnings of too few bands and of their order are expected. The energy is minimised until a step gains under 3 meV, or for at most 16 steps (twice, if those still gain over 30), in PBEsol from the ground state's orbitals, and then in each other functional from the last one's. That aims at the state which grows out of the ground state, though where the hole pulls an empty level down, electrons can drift into it. Charges are Bader's, from critic2, and count the hole's own. They're only a rough guide to a shift, since a hole makes its atom's basin swell, and the border between two atoms of one element moves easily. So a species' gain of Bader electrons overstates what the hole draws from the slab, most of all where its atom is bonded to the surface. A bond here is a distance within about 0.4 Å of the sum of two covalent radii.", "scale": "The calculation gives only differences, so each functional is made to match one measured line of each element, which no shift depends on: Hf 4f7/2 at 14.2 eV from the Fermi level in hafnium (as given by the X-Ray Data Booklet), with HSE06 made to match r²SCAN on HfCl4 gas instead; Cl 2p3/2 at 207.39 eV in HCl gas (as given by Beach, 1985); O 1s at 539.9 eV in H2O gas (as given by Ozaki et al., 2016); Zr 3d5/2 at 178.8 eV from the Fermi level in zirconium (as given by the X-Ray Data Booklet), with HSE06 made to match r²SCAN on ZrCl4 gas instead. ", "known_errors": "Our lab check was on OH, water and small molecules on oxides, half of them on TiO₂. r²SCAN missed 14 measured shifts between two lines of one element in one sample by 0.30 eV on average, or 11% of their mean size (HSE06 by 0.31 eV and PBEsol by 0.29 eV), and by 1.1 at most, and had the right sign in 14 of the 14 of 0.2 eV or more. It missed 4 distances between lines of unlike elements by 0.34 eV on average, or 0.16% (HSE06 by 0.26 eV and PBEsol by 0.53 eV), and by 0.5 at most. That met our own marks. It had no case like this one, with such a species on this sort of substrate, so these values' errors may be larger. A transition metal's own line in a compound is less sure: r²SCAN missed 6 measured shifts of Ti, Cr, Fe and Co between gases by 0.45 eV on average, or 18% (HSE06 by 0.30 eV). The scale of Hf and Zr is set in a metallic crystal, and carries over to other materials less well. On such scales r²SCAN's binding energies of gases were off from measurements by -0.1 to +0.1 eV for Sn, -1.2 to -0.3 eV for Ti, -1.1 to -0.3 eV for Cr, +0.3 to +0.4 eV for Fe and +0.2 to +0.9 eV for Co (at most 0.3%), and no other element was tested. A distance between such a line and another element's has that error too, and shifts between like compounds should be surer. On the molecules by which we chose the PAW files, r²SCAN's shifts differed on average from those of all-electron PySCF, whose whole core relaxes, by 0.04 eV for Hf (2%; 3 molecules; 0.25 eV in the final-state part alone), 0.09 eV for Cl (3%; 7 molecules; 0.03 eV in the final-state part alone), 0.03 eV for O (2%; 8 molecules; 0.05 eV in the final-state part alone) and 0.05 eV for Zr (2%; 4 molecules; 0.05 eV in the final-state part alone). In tests on a few insulators and semiconductors, a line moved by 0.03 eV on average and 0.16 at most with the holes twice as far apart, at the same coverage (21 holes, in PBEsol); by 0.03 eV on average and 0.10 at most with a thicker slab (9 holes, in PBEsol); by 0.01 eV on average and 0.08 at most with a finer k-mesh (15 holes, in PBEsol); by 0.03 eV on average and 0.13 at most with a cutoff of 600 eV and exact projectors (9 holes, in r²SCAN). Between our thin slabs of one compound, the distance of the substrate's own lines from each other varies by up to about 0.4 eV (0.7 in SrTiO₃). No shift of a surface species from a free molecule was checked against measurements, and such a one also has the error of the face's vacuum level. The lines are for this coverage, and include the field of the species in the other cells. In three PBEsol tests outside metals, a quarter of the coverage moved a line by 0.14 to 0.37 eV, or 14 to 27% of the species' change to the vacuum level. A line also depends on its structure: bonds 0.02 Å shorter moved one molecule's Hf 4f by 0.22 eV.", "substrate": {"about": "Its own lines are of a hole on one atom near the clean slab's middle, which is only 5 Å under its outermost atoms, moved by their initial-state shifts to the mean of that element's atoms there.", "binding_energy_eV": {"Zr 3d5/2": {"r²SCAN": 186.62, "HSE06": 186.68, "PBEsol": 186.25}, "O 1s": {"r²SCAN": 535.02, "HSE06": 535.05, "PBEsol": 535.13}}, "standard_deviation_of_those_atoms'_levels_in_r²SCAN_eV": {"Zr": 0.03, "O": 0.14}, "electronic_permittivity_in_the_slab's_middle_in_r²SCAN": 4.6, "change_of_the_vacuum_level_from_the_clean_face's_in_r²SCAN_eV": 1.12}, "lines": [{"line": "Hf 4f7/2", "atom": "Hf1", "which_is": "Hf in Cl3Hf, bonded to 3 Cl, and to 3 O of the surface", "atoms_like_it_with_itself": 1, "bond_lengths_ang": {"Cl": [2.39, 2.41, 2.43], "surface O": [2.09, 2.11, 2.14]}, "height_over_the_clean_face's_outermost_heavy_atom_ang": 1.1, "binding_energy_eV": {"r²SCAN": 21.8, "HSE06": 21.82, "PBEsol": 21.37}, "shifts": [{"from": "free HfCl4's Hf bonded to 4 Cl", "eV": {"r²SCAN": -2.47, "HSE06": -2.45, "PBEsol": -2.52}, "initial-state_part_in_r²SCAN_eV": -1.3, "final-state_part_in_r²SCAN_eV": -1.17}], "in_r²SCAN": {"bader_charge_without_and_with_the_hole_e": [2.52, 2.59], "species'_gain_of_bader_electrons_with_the_hole": 0.4, "correction_for_the_hole's_images_already_included_eV": 3.33}}, {"line": "Cl 2p3/2", "atom": "Cl2", "which_is": "Cl in Cl3Hf, bonded to Hf, and to Zr of the surface", "atoms_like_it_with_itself": 1, "bond_lengths_ang": {"Hf": [2.43], "surface Zr": [2.9]}, "hydrogen_bonds": ["accepted from O, 2.40 Å from the H"], "height_over_the_clean_face's_outermost_heavy_atom_ang": 1.4, "binding_energy_eV": {"r²SCAN": 204.01, "HSE06": 204.05, "PBEsol": 204.0}, "shifts": [{"from": "free HfCl4's Cl bonded to Hf", "eV": {"r²SCAN": -2.12, "HSE06": -2.1, "PBEsol": -2.14}, "initial-state_part_in_r²SCAN_eV": -0.86, "final-state_part_in_r²SCAN_eV": -1.26}], "in_r²SCAN": {"bader_charge_without_and_with_the_hole_e": [-0.67, 0.04], "species'_gain_of_bader_electrons_with_the_hole": 0.2, "correction_for_the_hole's_images_already_included_eV": 3.31}}, {"line": "Cl 2p3/2", "atom": "Cl3", "which_is": "Cl in Cl3Hf, bonded to Hf", "atoms_like_it_with_itself": 2, "bond_lengths_ang": {"Hf": [2.39]}, "height_over_the_clean_face's_outermost_heavy_atom_ang": 2.8, "binding_energy_eV": {"r²SCAN": 203.22, "HSE06": 203.25, "PBEsol": 203.23}, "shifts": [{"from": "free HfCl4's Cl bonded to Hf", "eV": {"r²SCAN": -2.91, "HSE06": -2.9, "PBEsol": -2.91}, "initial-state_part_in_r²SCAN_eV": -1.86, "final-state_part_in_r²SCAN_eV": -1.05}], "in_r²SCAN": {"bader_charge_without_and_with_the_hole_e": [-0.67, 0.08], "species'_gain_of_bader_electrons_with_the_hole": 0.2, "range_of_the_like_atoms'_initial-state_shifts_from_this_one_eV": [0.0, 0.11], "correction_for_the_hole's_images_already_included_eV": 3.55}}, {"line": "O 1s", "atom": "O4", "which_is": "surface O bonded to H and 2 Zr, and to Hf of the species", "atoms_like_it_with_itself": 1, "bond_lengths_ang": {"H": [0.96], "Zr": [2.24, 2.38], "species Hf": [2.14]}, "height_over_the_clean_face's_outermost_heavy_atom_ang": 0.1, "binding_energy_eV": {"r²SCAN": 537.25, "HSE06": 537.3, "PBEsol": 537.22}, "shifts": [{"from": "the substrate's own line", "eV": {"r²SCAN": 2.23, "HSE06": 2.25, "PBEsol": 2.09}, "initial-state_part_in_r²SCAN_eV": 1.12, "final-state_part_in_r²SCAN_eV": 1.11}], "in_r²SCAN": {"bader_charge_without_and_with_the_hole_e": [-1.33, -0.84], "correction_for_the_hole's_images_already_included_eV": 3.15}}, {"line": "Zr 3d5/2", "atom": "Zr5", "which_is": "surface Zr bonded to 6 O, and to Cl of the species", "atoms_like_it_with_itself": 1, "bond_lengths_ang": {"O": [2.0, 2.09, 2.11, 2.14, 2.18, 2.29], "species Cl": [2.9]}, "height_over_the_clean_face's_outermost_heavy_atom_ang": -1.1, "binding_energy_eV": {"r²SCAN": 186.57, "HSE06": 186.62, "PBEsol": 186.2}, "shifts": [{"from": "the substrate's own line", "eV": {"r²SCAN": -0.05, "HSE06": -0.06, "PBEsol": -0.05}, "initial-state_part_in_r²SCAN_eV": -0.18, "final-state_part_in_r²SCAN_eV": 0.13}], "in_r²SCAN": {"bader_charge_without_and_with_the_hole_e": [2.63, 2.68], "correction_for_the_hole's_images_already_included_eV": 3.01}}, {"line": "O 1s", "atom": "O6", "which_is": "surface O bonded to 2 Zr, and to Hf of the species", "atoms_like_it_with_itself": 1, "bond_lengths_ang": {"Zr": [2.1, 2.18], "species Hf": [2.09]}, "height_over_the_clean_face's_outermost_heavy_atom_ang": -0.7, "binding_energy_eV": {"r²SCAN": 534.81, "HSE06": 534.83, "PBEsol": 534.91}, "shifts": [{"from": "the substrate's own line", "eV": {"r²SCAN": -0.21, "HSE06": -0.22, "PBEsol": -0.22}, "initial-state_part_in_r²SCAN_eV": -0.32, "final-state_part_in_r²SCAN_eV": 0.11}], "in_r²SCAN": {"bader_charge_without_and_with_the_hole_e": [-1.32, -0.81], "correction_for_the_hole's_images_already_included_eV": 3.1}}, {"line": "O 1s", "atom": "O7", "which_is": "surface O bonded to 2 Zr, and to Hf of the species", "atoms_like_it_with_itself": 1, "bond_lengths_ang": {"Zr": [2.04, 2.15], "species Hf": [2.11]}, "height_over_the_clean_face's_outermost_heavy_atom_ang": -0.3, "binding_energy_eV": {"r²SCAN": 535.28, "HSE06": 535.32, "PBEsol": 535.38}, "shifts": [{"from": "the substrate's own line", "eV": {"r²SCAN": 0.26, "HSE06": 0.28, "PBEsol": 0.25}, "initial-state_part_in_r²SCAN_eV": 0.08, "final-state_part_in_r²SCAN_eV": 0.18}], "in_r²SCAN": {"bader_charge_without_and_with_the_hole_e": [-1.3, -0.8], "correction_for_the_hole's_images_already_included_eV": 3.1}}], "agreement_of_the_functionals": {"shifts_whose_sign_they_agree_on": 6, "shifts_whose_sign_they_disagree_on": 0, "other_shifts_within_0.1_eV_of_zero_in_one_or_more": 1, "their_mean_span": "0.05 eV, or 3% of the shifts' mean size"}, "clean_face's_top_atoms'_binding_energies_in_r²SCAN_eV": ["O bonded to H and 2 Zr, 0.0 Å deep: 536.23", "Zr bonded to 6 O, 1.2 Å deep: 186.58", "Zr bonded to 7 O, 1.5 Å deep: 186.75", "O bonded to 2 Zr, 0.3 Å deep: 534.55", "O bonded to 3 Zr, 1.8 Å deep: 534.93", "O bonded to 4 Zr, 2.6 Å deep: 535.42", "O bonded to H and 2 Zr, 0.7 Å deep: 536.41"], "structure": {"about": "In Å, with z along the outward normal. The atoms with lines are numbered, and the rest of the species and the slab's nearest atoms follow.", "cell_ang": [[10.255, 0.0, 0.0], [0.0, 10.464, 0.0], [0.0, 0.0, 24.0]], "atoms": ["Hf1 0.00 0.00 0.00", "Cl2 -1.89 1.50 0.31", "Cl3 1.49 0.66 1.74", "O4 1.52 -1.16 -0.95", "Zr5 -2.76 0.36 -2.21", "O6 -0.90 -0.68 -1.76", "O7 0.95 1.34 -1.32", "Cl -0.92 -1.98 1.04", "H 2.01 -1.85 -0.48", "O -4.30 1.37 -1.45", "Zr 2.41 0.35 -2.34", "O -1.50 1.89 -2.87", "Zr 0.18 -2.31 -2.54", "O -3.36 -1.10 -3.62", "O -3.62 -1.24 -1.07", "Zr 0.23 2.93 -2.58", "O -3.81 1.44 -3.94", "H -3.11 3.37 -0.55", "H 1.89 3.46 -0.43", "O 1.29 1.43 -3.91", "O 1.06 -3.71 -1.37", "O 1.76 -1.12 -3.60", "H -3.14 -1.76 -0.42", "O 1.47 3.98 -1.13", "O 4.17 -0.67 -1.75", "H 4.80 -0.03 -1.35", "O -0.58 -1.56 -4.48", "O -1.51 -3.38 -2.86", "O 3.57 1.91 -2.85", "Zr -4.88 2.91 -2.55", "O -3.62 3.97 -1.11", "Zr -4.84 -2.32 -2.52"]}, "run_times": ["the ground state of a slab in VASP, in PBEsol and then r²SCAN and then HSE06, with its answer to a field (123 atoms): 3,020 s on 16 vCPUs (AMD EPYC).", "a core hole of a slab in VASP, in PBEsol and then r²SCAN and then HSE06, 7 runs (123 atoms): 1,234 to 2,094 s each on 16 vCPUs (AMD EPYC, Intel Xeon)."]}